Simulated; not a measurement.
{"formula": "SrZnF4", "space_group": "P2_1/c", "property": "effective masses", "method": {"name": "r²SCAN without spin–orbit coupling or phonons, as the bare bands' conductivity masses, averaged over each edge's carriers at 300 K", "program": "The DFT code and BoltzTraP2 26.3.1", "known_error": "We have no test on bands as narrow as its holes', whose masses depend strongly on the functional, and whose real carriers often hop as small polarons, while in our tests the electrons' masses of 12 semiconductors were 8% off HSE06's."}, "notes": ["A carrier's mass is the harmonic mean over directions.", "The distance to the next band is the least at one k-point, among the states within 0.1 eV of the edge.", "Coordinates of k are in the reciprocal axes of the conventional cell.", "The remaining notes are on the crystal's structure and ground state.", "The gap of a halide in r²SCAN is typically 25 to 35% too narrow, by our tests."], "caution": "The crystal's structure or ground state is in some doubt; see the notes after the results.", "structure": {"cell": {"a": 5.372, "b": 5.622, "c": 5.48, "beta": 94.97}, "sites": [["Sr", "2a", 0, 0, 0], ["Zn", "2d", 0.5, 0, 0.5], ["F", "4e", 0.1862, 0.1418, 0.3931], ["F", "4e", 0.3426, 0.7027, 0.2697]], "relaxed_in": "r²SCAN", "starting_structure": "a calculated one from the Alexandria database"}, "values": {"electron_mass_mₑ": 0.54, "electron_masses_by_direction_mₑ": {"at 5° from c": 0.56, "across that direction": 0.54}, "electron_density_of_states_mass_mₑ": 0.54, "effective_density_of_conduction_states_at_300_K_per_cm3": 9.9e+18, "conduction_bottom_at": "Γ", "distance_to_the_next_conduction_band_eV": 3.14, "hole_mass_mₑ": 4.8, "hole_masses_by_direction_mₑ": {"along b": 3.3, "at 8° from [101]": 4.9, "at 9° from [10−1]": 7.9}, "hole_density_of_states_mass_mₑ": 4.9, "effective_density_of_valence_states_at_300_K_per_cm3": 2.7e+20, "valence_top_at": "zone-boundary point k = (0.5, 0, 0)", "distance_to_the_next_valence_band_eV": 0.0}, "ground_state": {"method": "r²SCAN", "program": "dft", "energy_above_hull_meV_per_atom": 52, "magnetic_order": "none"}, "notes_on_the_results": {"notes": ["The remaining notes are on the crystal's structure and ground state.", "Another structure of this formula, one built by analogy with a form of BaZnF₄, in space group Cmc2_1, lies 37 meV per atom below the crystal.", "Another structure of this formula, a measured one (COD 1529059) in space group I4_1/a, lies 35 meV per atom below the crystal."]}, "run_times": {"this_property": ["r²SCAN single point with band energies (12 atoms, 54 k-points, bands at 102 k-points): 19 s on 4 vCPUs (Intel Xeon).", "r²SCAN single point with band energies, 4 runs (12 atoms, 54 k-points): from 5 s to 10 s (both of those: bands at 320 k-points) on 16 vCPUs, summing to 30 s.", "BoltzTraP2, band interpolation and Boltzmann transport (12 atoms, 3 bands, 621 irreducible k-points): 9 s on 4 vCPUs (AMD EPYC).", "Together these used 9.9 vCPU-minutes."]}}